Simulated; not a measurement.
{"formula": "NaCoFeF6", "space_group": "P-31c", "property": "band gap", "method": {"name": "HSE06, without phonons or spin–orbit coupling", "program": "dft", "known_error": "In our tests on 44 magnetic insulators of 3d metals, HSE06 missed the measured gap, mostly an edge of absorption, by 0.7 eV on average, and was usually too wide."}, "notes": ["Excitations within a partly filled d shell can absorb light far below this gap.", "The remaining notes are on the crystal's structure and ground state.", "r²SCAN+U can choose the wrong magnetic order, or give one to a crystal that really has none."], "caution": "The crystal's structure or ground state is in some doubt; see the notes after the results.", "structure": {"cell": {"a": 5.273, "c": 9.562}, "sites": [["Na", "2b", 0, 0, 0], ["Co", "2c", "1/3", "2/3", 0.25], ["Fe", "2d", "2/3", "1/3", 0.25], ["F", "12i", 0.0144, 0.3647, 0.64]], "relaxed_in": "r²SCAN+U (U = 2.3 eV on Co and 2.5 eV on Fe)", "starting_structure": "a calculated one from the Alexandria database"}, "values": {"band_gap_eV": 3.27, "gap_type": "indirect, but nearly direct", "valence_top_at": "M", "conduction_bottom_at": "Γ", "least_direct_gap_eV": 3.29, "least_direct_gap_at": "Γ", "sizes_of_the_largest_moments_within_atomic_spheres_μB": {"Fe": 4.13, "Co": 2.66, "F": 0.12}}, "ground_state": {"method": "r²SCAN+U", "program": "dft", "energy_above_hull_meV_per_atom": 17, "band_gap_eV": 2.39, "magnetic_order": "antiferromagnetic", "kind_of_order_is_decided_in_this_method": false}, "notes_on_the_results": {"notes": ["The remaining notes are on the crystal's structure and ground state.", "The magnetic order is undecided, since the lowest states are too close to rank with confidence."]}, "run_times": {"this_property": ["HSE06 single point with band energies (18 atoms, 48 k-points, bands at 2 k-points, spin-polarised): 48 s on 16 vCPUs (AMD EPYC)."]}}